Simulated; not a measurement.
{"formula": "RbBa2VF8", "space_group": "P2/m", "property": "band gap", "method": {"name": "HSE06, without phonons or spin–orbit coupling", "program": "dft", "known_error": "In our tests on 44 magnetic insulators of 3d metals, HSE06 missed the measured gap, mostly an edge of absorption, by 0.7 eV on average, and was usually too wide."}, "notes": ["Excitations within a partly filled d shell can absorb light far below this gap.", "Coordinates of k are in the reciprocal axes of the conventional cell.", "The remaining notes are on the crystal's structure and ground state.", "r²SCAN+U can choose the wrong magnetic order, or give one to a crystal that really has none."], "caution": "The crystal's structure or ground state is in some doubt; see the notes after the results.", "structure": {"cell": {"a": 4.554, "b": 8.333, "c": 5.67, "beta": 99.75}, "sites": [["Rb", "1a", 0, 0, 0], ["Ba", "2l", 0.5, 0.2585, 0.5], ["V", "1b", 0, 0.5, 0], ["F", "2m", 0.4307, 0, 0.7244], ["F", "2n", 0.3901, 0.5, 0.198], ["F", "4o", 0.0675, 0.3236, 0.7785]], "relaxed_in": "r²SCAN+U (U = 1 eV on V)", "starting_structure": "a calculated one from the Alexandria database"}, "values": {"band_gap_eV": 3.7, "gap_type": "direct", "valence_top_at": "zone-boundary point k = (0.5, 0.5, −0.5)", "conduction_bottom_at": "zone-boundary point k = (0.5, 0.5, −0.5)", "least_direct_gap_eV": 3.7, "sizes_of_the_largest_moments_within_atomic_spheres_μB": {"V": 1.55}}, "ground_state": {"method": "r²SCAN+U", "program": "dft", "energy_above_hull_meV_per_atom": 97, "band_gap_eV": 1.93, "magnetic_order": "ferromagnetic", "kind_of_order_is_decided_in_this_method": false}, "notes_on_the_results": {"notes": ["Both edges belong to the majority spin.", "The conduction bands are as low at the zone-boundary point k = (0.5, 0, −0.5), to within 0.01 eV.", "The remaining notes are on the crystal's structure and ground state.", "The magnetic order is undecided, since the lowest states are too close to rank with confidence."]}, "run_times": {"this_property": ["HSE06 single point with band energies (12 atoms, 40 k-points, bands at 4 k-points, spin-polarised): 60 s on 16 vCPUs (Intel Xeon)."]}}